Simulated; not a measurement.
{"formula": "BaYMnS4", "space_group": "P-1", "property": "Bader charges", "method": {"name": "r²SCAN, with Bader's analysis of the density", "program": "our DFT code", "known_error": "In our tests on over 100 crystals, our DFT code's and VASP's mean charges of an element differed by 0.01 e in the median, and by about 0.3 e at most, in perchlorates, where our DFT code's match a calculation with all the electrons."}, "notes": ["Sites are numbered by element in the order of the structure's list, and are given only where an element's atoms differ by 0.05 e or more.", "A Bader charge is not an oxidation state: in a salt it's usually smaller, and in an alloy it also counts how the atoms share the space.", "Our own script averages the atoms' charges, and gives any maximum of the density on a bond between two like atoms of a non-metal or metalloid to those atoms.", "The remaining notes are on the crystal's structure and ground state.", "r²SCAN can choose the wrong magnetic order, or give one to a crystal that really has none."], "caution": "The crystal's structure or ground state is in some doubt; see the notes after the results.", "values": {"mean_charges_e": {"Ba": 1.52, "Y": 2.04, "Mn": 1.18, "S": -1.18}, "charges_of_unlike_sites_e": {"S1": -1.08, "S2": -1.25, "S3": -1.28, "S4": -1.12}, "mean_basin_volumes_Å3": {"Ba": 26.8, "Y": 14.8, "Mn": 11.5, "S": 29.5}}, "structure": {"cell": {"a": 6.307, "b": 6.685, "c": 8.542, "alpha": 72.45, "beta": 89.95, "gamma": 85.06}, "sites": [["Ba", "2i", 0.2461, 0.259, 0.4395], ["Y", "2i", 0.2097, 0.2442, 0.9418], ["Mn", "2i", 0.2666, 0.7652, 0.8256], ["S", "2i", 0.0067, 0.9865, 0.2251], ["S", "2i", 0.2287, 0.5553, 0.0883], ["S", "2i", 0.2518, 0.5654, 0.6497], ["S", "2i", 0.4972, 0.9944, 0.2094]], "relaxed_in": "r²SCAN", "starting_structure": "a calculated one from the Alexandria database"}, "ground_state": {"method": "r²SCAN", "program": "our DFT code", "energy_above_hull_meV_per_atom": 98, "magnetic_order": "antiferromagnetic"}, "notes_on_the_results": {"notes": ["The remaining notes are on the crystal's structure and ground state.", "The crystal's relaxation began in space group P2_1/m with 14 atoms in the primitive cell, and didn't keep that symmetry.", "Without a U, the gap in r²SCAN of a compound with moments on an open d shell can be several times too narrow."]}, "run_times": {"this_property": ["Our DFT code, r²SCAN single point with Bader charges (28 atoms, 72 k-points, spin-polarised): 60 s on 16 vCPUs (AMD EPYC)."]}}